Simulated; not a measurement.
{"formula": "LaAuAl3", "space_group": "I4mm", "property": "orbital make-up of the electronic states", "method": {"name": "r²SCAN, with Löwdin's projections of the states", "program": "our DFT code", "known_error": "In our tests on 61 crystals, our DFT code and VASP agreed within 0.05 eV on a centre and 1 point on a share nine times in ten, but another choice of orbitals often changes a share by 10 to 60% of itself, and typically moves a centre by 0.1 eV, or by 0.3 for an early metal's d and 0.7 for a metal's p."}, "notes": ["Our DFT code projects the states on free atoms' orbitals, made orthogonal by Löwdin's method, and our own script averages over energy, so counts and shares are approximate.", "A shell's centre is the mean energy of the middle 80% of its filled states, over all its element's atoms, and its marks are the means around their 10% and 90% points. Its count includes its share of the bonds, so a formally empty shell has one too.", "Energies are from the Fermi level, and states are counted down to −12 eV, or −17 for La 5d and Al 3p. A shell may have gaps between its marks, so its centre is a mean and needn't be a level. Weight in a distant band can pull a mark far out, and the centre too.", "Densities of states are of both spins, and are converged to about 5%, except beside narrow peaks and in dips. Those at the Fermi level are averaged over about 0.1 eV, so beside a steep edge they take in its tail.", "The rest of the states lies in shells that aren't named, such as most elements' outer s, or in no orbital, as between the atoms. Most metals' empty p shells aren't projected on, so their neighbours' counts and shares take in part of that weight.", "The d shell of La is wide enough to take in part of the neighbours' states, so its weight in the filled states and at the Fermi level can be too high.", "The f shell of La is empty in the free atom, so its count is mixed in from other states, and its weight in the filled states and at the Fermi level depends much on the projection.", "These states are calculated without spin–orbit coupling, which would split Au 5d."], "structure": {"cell": {"a": 4.368, "c": 10.927}, "sites": [["La", "2a", 0, 0, 0], ["Au", "2a", 0, 0, 0.3605], ["Al", "2a", 0, 0, 0.5902], ["Al", "4b", 0, 0.5, 0.2385]], "relaxed_in": "r²SCAN", "starting_structure": "a calculated one from the Materials Project"}, "values": {"filled_shells": {"La 5d": {"electrons_per_atom": 2.3, "centre_eV": -2.19, "lower_mark_eV": -6.3, "upper_mark_eV": -0.4}, "La 4f": {"electrons_per_atom": 0.2, "centre_eV": -1.64, "lower_mark_eV": -5.2, "upper_mark_eV": -0.2}, "Au 5d": {"electrons_per_atom": 9.5, "centre_eV": -5.72, "lower_mark_eV": -6.5, "upper_mark_eV": -4.4}, "Al 3p": {"electrons_per_atom": 2.2, "centre_eV": -3.07, "lower_mark_eV": -7.1, "upper_mark_eV": -0.7}}, "states_at_the_fermi_level_per_eV_per_atom": 0.24, "mean_states_per_eV_per_atom_in_ranges_from_the_fermi_level": {"−1.5 to 0 eV": 0.51, "−0.3 to 0 eV": 0.31, "0 to 0.3 eV": 0.2, "0 to 1.5 eV": 0.36}, "shares_at_the_fermi_level_percent": {"Al 3p": 43, "La 5d": 33, "La 4f": 5, "Au 5d": 4, "the rest": 14}, "states_at_the_fermi_level_per_eV_per_atom_of_its_element": {"La 5d": 0.39, "La 4f": 0.059, "Au 5d": 0.046, "Al 3p": 0.17}}, "ground_state": {"method": "r²SCAN", "program": "our DFT code", "energy_above_hull_meV_per_atom": 0, "magnetic_order": "none"}, "notes_on_the_results": {"notes": ["Within 1.5 eV of the Fermi level the density of states, per eV and atom and averaged over about 0.1 eV, is highest (0.76) at −1.30 eV. It stays above half of that from −2.38 to −0.33 eV. Within 1.5 eV of the Fermi level it is lowest (0.18) at +0.40 eV."]}, "run_times": {"this_property": ["Our DFT code, r²SCAN single point with density of states (5 atoms, 9×9×9 k-mesh, 16×16×16 k-mesh for the density of states): 33 s on 4 vCPUs (Intel Xeon)."]}}